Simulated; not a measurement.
{"material": "amorphous Ge₃₁Si₂₇B₂₃P₁₉ oxide", "nominal_atomic_percent": {"B": 7.72, "Ge": 10.4, "O": 66.44, "P": 6.38, "Si": 9.06}, "how_its_cells_were_made": "The learned potential PET-MAD-S 1.6 cooled 6 melts of about 99 atoms (starting temperature 3700 to 4500 K) at 100 to 120 K/ps, with its pressure corrected to DFT's, to 45% of their starting temperature, and then to 300 K in a few ps. VASP, in r²SCAN+rVV10 without spin, then relaxed each glass's atoms and volume at 0 K. Springs kept the hot anions from pairing. So fast a quench leaves more disorder than a real glass has, and the composition may really crystallise or unmix.", "caution": "Some of these results are doubtful; see the notes after them.", "cells": 6, "density": {"method": "The volume that VASP's r²SCAN+rVV10 gave after the learned potential's quench.", "known_error": "It was 4% from the measured density (root mean square) in 45 oxide glasses and dense films.", "caution": "Some of these results are doubtful; see the notes after them.", "g_per_cm3": 2.78, "notes_on_the_results": {"caution": ["In cell 3, 9.1% of the volume lies over 2.2 Å from any atom, where another cell of this glass has 1%. Such holes can put the density, the conductivity and the dielectric constants far under a dense film's."]}}, "thermal_conductivity": {"method": "Calculated by the harmonic theory of Allen and Feldman, in r²SCAN+rVV10 without spin, by our plane-wave PAW DFT code. That relaxed each cell's atoms again at its volume, to 0.003 eV/Å, and found its force constants by perturbation theory, at 500 eV and Γ. They were interpolated to 4×4×4 wavevectors, with the long-ranged forces of the Born charges. A mode's diffusivity sums its couplings to the others by the heat flux, and we gave that sum's delta function a Gaussian's standard deviation of 1.5 to 1.6 meV, which is four spacings of the lower half of the modes. The modes have Bose–Einstein statistics, and the structure is frozen at every temperature. Anharmonicity, the long free paths of sound waves, any electrons' heat and a film's interfaces are left out.", "known_error": "It usually reads low, and it failed its check on films. For about 55 bulk oxide glasses at room temperature, it gave a median 0.8 of the measured value, and 0.65 to 1.1 for eight in ten. About a quarter of those were measured as diffusivities, which we multiplied by our own heat capacities. For 19 oxide and nitride films the median was 0.8 too, but that range was 0.5 to 1.6, and it predicted the changes between one laboratory's films no better than assuming none. In–Zn and In–Ga–Zn oxides read 0.45 to 0.75, and no oxide of Hf or Zr could be checked. Other temperatures are nearly unchecked, and the cold values can be much lower still, as Si₃N₄'s was at 100 K.", "numerical_tests": "In tests on three to fourteen oxide cells each, other k-points, a higher cutoff or HSE06 moved the value at 300 K by under 2%. Twice the atoms moved Al₂O₃'s by 2%, and SiO₂'s by −1 ± 8%. VASP's force constants, with our own sum, agreed within 3% in two cells.", "cautions": ["Some of these results are doubtful; see the notes after them."], "at_300_k_w_per_m_k": 0.596, "its_standard_error_over_the_cells": 0.03, "by_cell_at_300_k_w_per_m_k": {"1": 0.693, "2": 0.606, "3": 0.51, "4": 0.641, "5": 0.567, "6": 0.557}, "thermal_diffusivity_at_300_k_mm2_per_s": 0.334, "by_temperature_w_per_m_k": {"100 K": 0.352, "150 K": 0.452, "200 K": 0.517, "250 K": 0.562, "300 K": 0.596, "400 K": 0.644, "500 K": 0.675, "600 K": 0.696}, "notes_on_the_results": {"cautions": ["In cell 1, some interpolated modes away from Γ are imaginary, and are left out."]}}, "minimum_thermal_conductivity": {"method": "Cahill and Pohl's formula, for comparison, with the speeds of sound from Voigt's averages of VASP's r²SCAN+rVV10 elastic constants. For those a learned potential proposed how the ions follow a strain.", "known_error": "For about 75 oxides and nitrides, the value at 300 K was a median 1.0 times the measured one, and 0.7 to 1.6 for eight in ten. Such cells' Young's moduli average about a fifth under the measured ones, so the speeds are probably a tenth low.", "longitudinal_and_transverse_speeds_km_per_s": [4.65, 2.69], "at_300_k_w_per_m_k": 0.87, "at_high_temperature_w_per_m_k": 0.96}, "thermodynamics": {"method": "Our harmonic sums over the same r²SCAN+rVV10 modes of our DFT code, at constant volume.", "known_error": "They weren't checked against measurements. They leave out anharmonicity, expansion, the glass transition and the configurational entropy.", "heat_capacity_j_per_g_k": {"100 K": 0.252, "150 K": 0.376, "200 K": 0.481, "250 K": 0.568, "300 K": 0.641, "400 K": 0.754, "500 K": 0.831, "600 K": 0.885}, "vibrational_entropy_at_300_k_j_per_k_and_mole_of_atoms": 15.5, "zero_point_energy_mev_per_atom": 102.0}, "vibrations": {"method": "Our sums over the same harmonic r²SCAN+rVV10 modes and Allen–Feldman diffusivities of our DFT code, with the cells pooled. A participation ratio is 1 where all atoms share a mode's energy equally.", "known_error": "They weren't checked against measurements. In four cells of various glasses, VASP's wavenumbers agreed within about 5 cm⁻¹ (root mean square). So small a cell describes the lowest band poorly, and overstates a localised mode's participation ratio.", "columns": ["per cent of the modes", "their mean diffusivity in mm²/s", "per cent of the conductivity at 300 K", "their mean participation ratio at Γ", "per cent of the infrared intensity at Γ, by the Born charges of every cell"], "by_wavenumber_per_cm": {"0 to 100": [8.0, 0.702, 27.3, 0.42, 0.2], "100 to 200": [12.9, 0.494, 30.4, 0.44, 0.8], "200 to 300": [12.7, 0.354, 19.9, 0.4, 2.9], "300 to 400": [10.5, 0.222, 9.3, 0.36, 4.0], "400 to 500": [9.1, 0.158, 5.0, 0.31, 5.1], "500 to 600": [7.3, 0.127, 2.7, 0.26, 3.8], "600 to 700": [8.4, 0.111, 2.1, 0.2, 5.0], "700 to 800": [5.4, 0.088, 0.9, 0.17, 4.6], "800 to 900": [3.7, 0.052, 0.3, 0.08, 7.5], "900 to 1000": [5.0, 0.119, 0.6, 0.11, 14.9], "1000 to 1100": [5.8, 0.165, 0.8, 0.14, 17.4], "1100 to 1200": [4.3, 0.147, 0.4, 0.11, 9.4], "1200 to 1300": [2.1, 0.098, 0.1, 0.07, 6.0], "1300 to 1400": [3.2, 0.15, 0.2, 0.06, 11.6], "1400 to 1500": [1.5, 0.149, 0.1, 0.05, 6.1], "1500 to 1600": [0.1, 0.061, 0.0, 0.02, 0.6], "2000 to 2100": [0.1, 0.007, 0.0, 0.02, 0.2]}}, "dielectric_response": {"method": "Perturbation theory in r²SCAN+rVV10 by our DFT code, on a shifted 2×2×2 mesh, with the ions' part from the harmonic modes at Γ. One soft mode can dominate that part in a cell, so these are medians over every cell.", "known_error": "These weren't themselves checked against measurements. In 356 oxide cells both constants were a median 2% above those of a method in VASP, whose static constant erred by about 25% against measured oxides. That one was 1.6 to 1.8 times too high for five of nine films with much La or Zr, and only 0.4 to 0.6 of the four highest measured constants, those of Nb₂O₅, SrTa₂O₆, LaLuO₃ and a bismuth borate.", "electronic_dielectric_constant": 2.35, "static_dielectric_constant": 4.78, "mean_born_charges_e": {"B": 2.26, "Ge": 3.36, "O": -1.58, "P": 3.51, "Si": 3.38}}, "notes_on_the_results": {"caution": ["In these cells, as last relaxed in r²SCAN+rVV10 by our DFT code, boron has only two neighbours within 2 Å at 1 of 46 sites. The learned potential's fast quench often leaves such atoms, which a real glass needn't have. In r²SCAN+rVV10, cells with them typically have a harmonic mode at 1,800 to 2,100 cm⁻¹, which cells without them lack."]}, "run_times": ["r²SCAN+rVV10 relaxation, perturbation theory with a field and Allen–Feldman sums in our DFT code, 6 runs (98 to 101 atoms): 384 to 876 s each on 16 vCPUs (AMD EPYC)."]}